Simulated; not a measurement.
{"formula": "Sr2InOsO6", "space_group": "P2_1/c", "property": "relaxed structure and formation energy", "method": {"name": "r²SCAN", "program": "dft", "known_error": "On oxides and halides in our tests, it missed measured formation enthalpies by 0.07 eV per atom and volumes by 1% on average. Its competing phases and elements may have used any of our builds. Put on one zero, their energies agreed within 0.13 meV per atom in nine of ten, but about one magnetic run in fifty ended in another state."}, "notes": ["A learned potential took the relaxation's first steps, and DFT finished it. No distortion of lower symmetry was looked for, except any that an order of spins or orbitals brings, so the crystal may be unstable against one.", "The values with spin–orbit coupling rest on a further run, with no atom moved and the spins started along c. All the others leave it out.", "The hull is built from a list of measured and predicted phases of these elements, in the same method. Most of those were relaxed by a learned potential and then loosely by DFT, which in a few left the potential's cell as it was.", "In our tests the cohesive energies of 22 transition metals missed by 0.4 eV per atom on average, and a compound carries its elements' errors in proportion.", "A label such as O1 counts that element's sites, in the structure's order.", "Its gap is called direct or indirect in the zone of the magnetic cell, which is twice as large as the crystal's primitive cell and folds its bands.", "With spin–orbit coupling a gap in r²SCAN is usually too narrow, so it needn't be nearer the real one than the gap without.", "The magnetic orders were compared without spin–orbit coupling, which is strong on Os, and can change which is lowest.", "r²SCAN can choose the wrong magnetic order, or give one to a crystal that really has none."], "caution": "Some of these results are doubtful; see the notes after them.", "structure": {"cell": {"a": 5.701, "b": 5.718, "c": 9.858, "beta": 125.16}, "sites": [["Sr", "4e", 0.2566, 0.0318, 0.7502], ["In", "2a", 0, 0, 0], ["Os", "2d", 0.5, 0, 0.5], ["O", "4e", 0.1914, 0.0145, 0.2614], ["O", "4e", 0.263, 0.7049, 0.0361], ["O", "4e", 0.3348, 0.226, 0.0376]], "relaxed_in": "r²SCAN", "before_relaxation": {"source": "a calculated one from the Materials Project", "space_group": "P2_1/c", "cell": {"a": 5.769, "b": 5.791, "c": 9.976, "beta": 125.1}, "sites": [["Sr", "4e", 0.2564, 0.0334, 0.7507], ["In", "2a", 0, 0, 0], ["Os", "2d", 0.5, 0, 0.5], ["O", "4e", 0.1892, 0.0153, 0.2618], ["O", "4e", 0.2619, 0.7011, 0.038], ["O", "4e", 0.339, 0.2228, 0.038]]}}, "values": {"formation_energy_eV_per_atom": -2.233, "energy_above_hull_meV_per_atom": 0, "cohesive_energy_eV_per_atom": 5.35, "band_gap_eV": 1.29, "gap_is_direct": false, "least_direct_gap_eV": 1.34, "density_g_per_cm3": 7.29, "volume_Å3_per_atom": 13.14, "magnetic_order": "antiferromagnetic", "kind_of_order_is_decided_in_this_method": true, "net_moment_μB_per_formula_unit": 0.0, "formation_energy_with_spin_orbit_eV_per_atom": -2.234, "band_gap_with_spin_orbit_eV": 1.12, "dimensions_of_bonding": 3, "is_polar": false, "nearest_neighbours_Å": {"Os–O": 1.97, "In–O": 2.14, "Sr–O": 2.5}, "neighbours": {"Sr": "10 O at 2.50 to 3.23 Å [2 more O at 3.36 to 3.38 Å]", "In": "6 O (2 at 2.14 and 4 at 2.15 Å) [InO₆ octahedron]", "Os": "6 O at 1.97 Å [OsO₆ octahedron]", "O1": "1 Os at 1.97 Å, 1 In at 2.14 Å (Os–O–In 157°) and 4 Sr (2 at 2.50 to 2.63 and 2 at 3.15 to 3.23 Å)", "O2": "1 Os at 1.97 Å, 1 In at 2.15 Å (Os–O–In 158°) and 3 Sr (1 at 2.53, 1 at 2.75 and 1 at 2.84 Å)", "O3": "1 Os at 1.97 Å, 1 In at 2.15 Å (Os–O–In 157°) and 3 Sr (1 at 2.52, 1 at 2.75 and 1 at 2.83 Å)"}, "shortest_distances_of_other_pairs_Å": {"Sr–Os": 3.35, "Sr–In": 3.35, "Sr–Sr": 3.99}, "lowest_mixture_of_other_formulas": [{"formula": "Sr2OsO5", "space_group": "C2/m", "share_of_atoms": 0.5, "formation_energy_eV_per_atom": -2.281, "structure_is_from": "our own calculations"}, {"formula": "SrIn2O4", "space_group": "Pnma", "share_of_atoms": 0.35, "formation_energy_eV_per_atom": -2.242, "structure_is_from": "the Materials Project"}, {"formula": "Sr2Os2O7", "space_group": "Imma", "share_of_atoms": 0.138, "formation_energy_eV_per_atom": -1.987, "structure_is_by_analogy": true}, {"formula": "Os", "share_of_atoms": 0.013}], "energy_above_that_mixture_meV_per_atom": -34}, "measured": ["The measured magnetic order is antiferromagnetic, in a type I fcc pattern, by neutron diffraction, at low temperature (quoted by Thompson et al., Physical Review B, 2016).", "The measured ordered moment of its Os atoms is 1.77 μB, by neutron diffraction (quoted by Thompson et al., Physical Review B, 2016).", "The measured Néel temperature is 26 K (quoted by Thompson et al., Physical Review B, 2016).", "A real order can be non-collinear, or repeat over a longer distance than any of the few arrangements that are calculated.", "An ordered moment that is measured by neutrons includes the orbital part, and in an antiferromagnet is lowered by zero-point fluctuations of the spins, while a calculated one is the spin within a sphere."], "notes_on_the_results": {"notes": ["Through its 10 O, Sr shares faces with 2 Sr, 2 In and 2 Os, edges with 4 Sr, 2 In and 2 Os, and corners with 8 Sr. Through its 6 O, In shares faces with 4 Sr, edges with 4 Sr, and corners with 6 Os. Through its 6 O, Os shares faces with 4 Sr, edges with 4 Sr, and corners with 6 In.", "The formation energy is relative to fcc Sr (ferromagnetic in r²SCAN, unlike the real metal; the moments lower that metal by about 8 meV per Sr atom), tetragonal In, hcp Os and O₂ molecules.", "Learned potentials relaxed some other structures of this formula and put them higher, and DFT didn't calculate them, so one may still be lower. The nearest is in space group Fm-3m, and is estimated to lie about 45 meV per atom higher.", "The relaxed crystal is itself among the listed phases, one from the Materials Project, and the Materials Project or the COD lists a sample in its space group.", "Its band edges weren't searched for again with spin–orbit coupling, so its gap with that may be too wide.", "Without a U, the gap in r²SCAN of a compound with moments on an open d shell can be several times too narrow."]}, "run_times": {"relaxation_and_ground_state": ["r²SCAN single point, 6 runs (20 atoms): from 11 s (24 k-points, spin-polarised, light settings) to 20 s (36 k-points, spin-polarised) on 4 vCPUs (AMD EPYC), summing to 91 s.", "r²SCAN single point, 9 runs (spin-polarised): from 9 s (40 atoms, 12 k-points, light settings) to 64 s (40 atoms, 96 k-points) on 16 vCPUs (AMD EPYC), summing to 2.9 min.", "r²SCAN relaxation (20 atoms, 36 k-points, spin-polarised, 6 steps): 14 s on 16 vCPUs (AMD EPYC).", "r²SCAN single point with band energies, 3 runs (40 atoms, spin-polarised): from 27 s (18 k-points, bands at 11 k-points) to 1.9 min (96 k-points, bands at 78 k-points) on 16 vCPUs (AMD EPYC), summing to 3.6 min.", "r²SCAN+SOC single point with band energies (40 atoms, 18 k-points, bands at 11 k-points): 5.7 min on 16 vCPUs (AMD EPYC).", "Together these used 3.4 vCPU-hours."]}}